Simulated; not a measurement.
{"formula": "TlEuI3", "space_group": "Cmcm", "property": "band gap", "method": {"name": "HSE06, without phonons or spin–orbit coupling", "program": "our DFT code", "known_error": "In our tests on three rock-salt chalcogenides of divalent europium, HSE06's gap was 1 to 1.5 eV narrower than the measured one, and we have no test on its other compounds."}, "notes": ["With divalent europium this gap depends on the code: VASP's is usually about 0.3 eV narrower than our DFT code's.", "Spin–orbit coupling, which is left out, may narrow this gap.", "In our tests on 202 insulators with thallium, it took 0.15 eV off the gap in the median, and up to 1.0.", "HSE06 with spin–orbit coupling isn't set up here for magnets.", "Coordinates of k are in the reciprocal axes of the conventional cell.", "The remaining notes are on the crystal's structure and ground state.", "r²SCAN can make the volume of a compound of divalent Eu 5% too small.", "r²SCAN puts europium's filled 4f states too high, so the real gap may be much wider than r²SCAN's.", "The ground state's two gaps alone don't show whether spin–orbit coupling has inverted the bands.", "r²SCAN+rVV10 can choose the wrong magnetic order, or give one to a crystal that really has none."], "caution": "The crystal's structure or ground state is in some doubt; see the notes after the results.", "structure": {"cell": {"a": 4.643, "b": 15.025, "c": 11.804}, "sites": [["Tl", "4c", 0, 0.2499, 0.25], ["Eu", "4a", 0, 0, 0], ["I", "4c", 0, 0.919, 0.25], ["I", "8f", 0, 0.3578, 0.5593]], "relaxed_in": "r²SCAN+rVV10", "starting_structure": "a calculated one, made by putting other elements into a structure from the Materials Project or the Crystallography Open Database and relaxing it with the learned potential PET-OMat"}, "values": {"band_gap_eV": 2.89, "gap_type": "direct", "valence_top_at": "zone-boundary point k = (0, 1, 0)", "conduction_bottom_at": "zone-boundary point k = (0, 1, 0)", "least_direct_gap_eV": 2.89, "band_gap_with_spin_orbit_eV": null}, "ground_state": {"method": "r²SCAN+rVV10", "program": "our DFT code", "energy_above_hull_meV_per_atom": 0, "band_gap_eV": 0.91, "band_gap_with_spin_orbit_eV": 0.52, "magnetic_order": "ferromagnetic", "kind_of_order_is_decided_in_this_method": false}, "notes_on_the_results": {"notes": ["Both edges belong to the majority spin.", "The valence bands are as high at Γ, to within 0.01 eV.", "The remaining notes are on the crystal's structure and ground state.", "The magnetic order is undecided, since the lowest states are too close to rank with confidence.", "The gap depends on the order: in r²SCAN+rVV10 and on the same k-points, another state, with opposed spins and no net moment, has a gap that is 0.10 eV wider."]}, "run_times": {"this_property": ["Our DFT code, HSE06 single point with band energies (10 atoms, 24 k-points, bands at 3 k-points, spin-polarised): 34 s on 16 vCPUs (AMD EPYC)."]}}